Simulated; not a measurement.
{"material": "amorphous Al₀.₉Tm₀.₁O₁.₅ on GaN", "family": "amorphous insulators on GaN and silicon carbide", "design": {"channel": "GaN", "host": "Al", "guest": "Tm", "share": 0.1, "nitrogen": 0}, "what": "one periodic stack of amorphous Al₀.₉Tm₀.₁O₁.₅ and GaN(0001), with two interfaces", "formula": "Al45Ga120Tm5H18N120O84", "method": "Quenched from the melt with the learned potential PET-MAD, and partly relaxed in r²SCAN (our DFT code) with the channel's inner planes held. The barriers use this stack's line-up, HSE06 edges for the channel, and dielectric-dependent PBE0 edges for the vibrating glass. The channel is two mirrored halves, whose backs are capped with hydrogen and face each other across a gap.", "check_against_measurements": {"summary": "Barriers for holes were compared with 18 photoemission values from three groups, mostly of simple oxides on GaN. A change of insulator within one group's values was 0.63 eV off, against 1.03 eV for predicting no change, but among the metal oxides alone it was hardly better than predicting no change. Barriers for electrons failed the same check (1.6 eV off, no better than no change), and oxynitrides, the interface's own dipole and the other properties are unchecked.", "properties": {"barrier for holes": {"bar": "missed, with an error in a change of 0.63 eV, where 0.5 was allowed and predicting no change gives 1.03", "least_change_taken_as_resolved": "0.65 eV"}}, "failed": {"barrier for electrons": "an error in a change of 1.63 eV, against a bar of 0.50 and 1.60 for predicting no change"}}, "known_limit": "Against 12 measured cases on GaN and SiC, ten of this method's conduction edges were within about 0.8 eV, as often high as low. MgO's was about 3 eV too low, and that of an oxide of Al and Ti 1.5 eV too high. So a change in the barrier for electrons between insulators was no better than predicting none. Where our DFT code holds a lanthanide's 4f shell in the core, it uses pslibrary's PAW files with an added f projector. That projector was set by agreement with VASP, so a repeat in VASP isn't wholly independent.", "caveats": ["The learned potential treated Tm as Lu. DFT has Tm with its 4f shell in the core, so the edges leave out any 4f levels.", "By our own rule, a cell is partly crystallised if its cations' strongest Bragg peak is over half a perfect crystal's. Glassy ones have 0.15 to 0.4 of it, and some lie between.", "The hybrid's gaps of these glasses can miss those of real films by about 2 eV either way. Silica's is 9.9 eV against a measured 8.9 (Afanas'ev and Stesmans, 2000), and MgO's barriers on GaN are 2.3 eV for holes and 0.1 for electrons, against a measured 1.2 and 2.8 (Supardan and colleagues, 2019)."], "against_photoemission": "This very pair wasn't compared. In the check's Al₂O₃ on GaN, the insulator's conduction edge over the channel's valence edge is 0.13 eV above the median of 3 series of measurements (whose values span 0.8 eV), and the barrier for holes is within 0.1 eV of the median of 2 series of measurements (whose values span 0.8 eV). This design may miss by another amount.", "quench_ps": 13.8, "partly_crystallised": false, "strongest_bragg_peak_of_the_cations": 0.259, "barriers_ev": {"electrons": 2.14, "holes": 1.679}, "r2scan_gap_at_one_k_point_ev": 2.302, "largest_force_left_ev_angstrom": 0.068, "structure_from_learned_potential": {"lattice_angstrom": [[9.567, 5.524, 0.0], [-9.567, 5.524, 0.0], [0.0, 0.0, 45.743]], "sites_fractional": [["Ga", 0.0061, 0.5041, 0.6137], ["Ga", 0.1701, 0.834, 0.6135], ["Ga", 0.0104, 0.0039, 0.6115], ["Ga", 0.1779, 0.3449, 0.6129], ["Ga", 0.3384, 0.6706, 0.6102], ["Ga", 0.3434, 0.1796, 0.6164], ["Ga", 0.5065, 0.5077, 0.6118], ["Ga", 0.6785, 0.8372, 0.6129], ["Ga", 0.5121, 0.0002, 0.6165], ["Ga", 0.668, 0.3319, 0.6132], ["Ga", 0.8418, 0.673, 0.6139], ["Ga", 0.8469, 0.1646, 0.6145], ["N", 0.17, 0.6694, 0.5982], ["N", 0.3437, 0.0075, 0.6035], ["N", 0.1766, 0.1746, 0.6002], ["N", 0.3416, 0.5068, 0.5971], ["N", 0.5099, 0.8382, 0.5996], ["N", 0.5052, 0.3376, 0.5994], ["N", 0.6756, 0.671, 0.599], ["N", 0.8428, 0.0011, 0.5981], ["N", 0.6765, 0.167, 0.6013], ["N", 0.8359, 0.5003, 0.6005], ["N", 0.0076, 0.8368, 0.5983], ["N", 0.0053, 0.337, 0.5997], ["Ga", 0.1663, 0.6667, 0.5561], ["Ga", 0.3352, 0.0015, 0.5581], ["Ga", 0.1685, 0.1681, 0.5569], ["Ga", 0.334, 0.5004, 0.5555], ["Ga", 0.5019, 0.8347, 0.5567], ["Ga", 0.5001, 0.3334, 0.5567], ["Ga", 0.6681, 0.6675, 0.5565], ["Ga", 0.8344, 0.0003, 0.5561], ["Ga", 0.6682, 0.1664, 0.5575], ["Ga", 0.8336, 0.5001, 0.5572], ["Ga", 0.0006, 0.8333, 0.5562], ["Ga", 0.0004, 0.3337, 0.557], ["N", 0.0, 0.5, 0.5426], ["N", 0.1667, 0.8333, 0.5426], ["N", 0.0, 0.0, 0.5426], ["N", 0.1667, 0.3333, 0.5426], ["N", 0.3333, 0.6667, 0.5426], ["N", 0.3333, 0.1667, 0.5426], ["N", 0.5, 0.5, 0.5426], ["N", 0.6667, 0.8333, 0.5426], ["N", 0.5, 0.0, 0.5426], ["N", 0.6667, 0.3333, 0.5426], ["N", 0.8333, 0.6667, 0.5426], ["N", 0.8333, 0.1667, 0.5426], ["Ga", 0.0, 0.5, 0.4998], ["Ga", 0.1667, 0.8333, 0.4998], ["Ga", 0.0, 0.0, 0.4998], ["Ga", 0.1667, 0.3333, 0.4998], ["Ga", 0.3333, 0.6667, 0.4998], ["Ga", 0.3333, 0.1667, 0.4998], ["Ga", 0.5, 0.5, 0.4998], ["Ga", 0.6667, 0.8333, 0.4998], ["Ga", 0.5, 0.0, 0.4998], ["Ga", 0.6667, 0.3333, 0.4998], ["Ga", 0.8333, 0.6667, 0.4998], ["Ga", 0.8333, 0.1667, 0.4998], ["N", 0.1667, 0.6667, 0.4858], ["N", 0.3333, 1.0, 0.4858], ["N", 0.1667, 0.1667, 0.4858], ["N", 0.3333, 0.5, 0.4858], ["N", 0.5, 0.8333, 0.4858], ["N", 0.5, 0.3333, 0.4858], ["N", 0.6667, 0.6667, 0.4858], ["N", 0.8333, 1.0, 0.4858], ["N", 0.6667, 0.1667, 0.4858], ["N", 0.8333, 0.5, 0.4858], ["N", 0.0, 0.8333, 0.4858], ["N", 1.0, 0.3333, 0.4858], ["Ga", 0.1667, 0.6667, 0.443], ["Ga", 0.3333, 1.0, 0.443], ["Ga", 0.1667, 0.1667, 0.443], ["Ga", 0.3333, 0.5, 0.443], ["Ga", 0.5, 0.8333, 0.443], ["Ga", 0.5, 0.3333, 0.443], ["Ga", 0.6667, 0.6667, 0.443], ["Ga", 0.8333, 1.0, 0.443], ["Ga", 0.6667, 0.1667, 0.443], ["Ga", 0.8333, 0.5, 0.443], ["Ga", 0.0, 0.8333, 0.443], ["Ga", 1.0, 0.3333, 0.443], ["N", 0.0, 0.5, 0.4291], ["N", 0.1667, 0.8333, 0.4291], ["N", 0.0, 0.0, 0.4291], ["N", 0.1667, 0.3333, 0.4291], ["N", 0.3333, 0.6667, 0.4291], ["N", 0.3333, 0.1667, 0.4291], ["N", 0.5, 0.5, 0.4291], ["N", 0.6667, 0.8333, 0.4291], ["N", 0.5, 0.0, 0.4291], ["N", 0.6667, 0.3333, 0.4291], ["N", 0.8333, 0.6667, 0.4291], ["N", 0.8333, 0.1667, 0.4291], ["Ga", 0.0, 0.5, 0.3863], ["Ga", 0.1667, 0.8333, 0.3863], ["Ga", 0.0, 0.0, 0.3863], ["Ga", 0.1667, 0.3333, 0.3863], ["Ga", 0.3333, 0.6667, 0.3863], ["Ga", 0.3333, 0.1667, 0.3863], ["Ga", 0.5, 0.5, 0.3863], ["Ga", 0.6667, 0.8333, 0.3863], ["Ga", 0.5, 0.0, 0.3863], ["Ga", 0.6667, 0.3333, 0.3863], ["Ga", 0.8333, 0.6667, 0.3863], ["Ga", 0.8333, 0.1667, 0.3863], ["N", 0.1667, 0.6667, 0.3723], ["N", 0.3333, 1.0, 0.3723], ["N", 0.1667, 0.1667, 0.3723], ["N", 0.3333, 0.5, 0.3723], ["N", 0.5, 0.8333, 0.3723], ["N", 0.5, 0.3333, 0.3723], ["N", 0.6667, 0.6667, 0.3723], ["N", 0.8333, 1.0, 0.3723], ["N", 0.6667, 0.1667, 0.3723], ["N", 0.8333, 0.5, 0.3723], ["N", 0.0, 0.8333, 0.3723], ["N", 1.0, 0.3333, 0.3723], ["H", 0.3333, 1.0, 0.35], ["H", 0.1667, 0.1667, 0.35], ["H", 0.3333, 0.5, 0.35], ["H", 0.5, 0.8333, 0.35], ["H", 0.6667, 0.6667, 0.35], ["H", 0.6667, 0.1667, 0.35], ["H", 0.8333, 0.5, 0.35], ["H", 0.0, 0.8333, 0.35], ["H", 1.0, 0.3333, 0.35], ["Ga", 0.9988, 0.495, 0.999], ["Ga", 0.1699, 0.8323, 0.0001], ["Ga", 0.0009, 0.9939, 0.0005], ["Ga", 0.1545, 0.3234, 0.9974], ["Ga", 0.3338, 0.6644, 0.0002], ["Ga", 0.3289, 0.1613, 0.9983], ["Ga", 0.4973, 0.4952, 0.0007], ["Ga", 0.6657, 0.8289, 0.9998], ["Ga", 0.501, 0.0002, 0.0022], ["Ga", 0.6634, 0.3293, 0.0016], ["Ga", 0.8312, 0.6593, 0.0009], ["Ga", 0.8294, 0.1637, 0.0009], ["N", 0.1674, 0.6638, 0.0133], ["N", 0.3339, 0.9993, 0.0149], ["N", 0.1625, 0.1636, 0.0136], ["N", 0.3272, 0.493, 0.0118], ["N", 0.5014, 0.8313, 0.0143], ["N", 0.4947, 0.3288, 0.0138], ["N", 0.6648, 0.6625, 0.0145], ["N", 0.8324, 0.9957, 0.0128], ["N", 0.6649, 0.1651, 0.0154], ["N", 0.8317, 0.4956, 0.0142], ["N", 0.9994, 0.8255, 0.0142], ["N", 0.9963, 0.3283, 0.0147], ["Ga", 0.1666, 0.6663, 0.0564], ["Ga", 0.3333, 0.0004, 0.057], ["Ga", 0.1664, 0.1669, 0.0562], ["Ga", 0.3317, 0.4983, 0.056], ["Ga", 0.5004, 0.8331, 0.057], ["Ga", 0.4988, 0.3322, 0.0567], ["Ga", 0.6667, 0.6663, 0.057], ["Ga", 0.8335, 0.9996, 0.0564], ["Ga", 0.6667, 0.1667, 0.0575], ["Ga", 0.8337, 0.4996, 0.0568], ["Ga", 0.0003, 0.8323, 0.0569], ["Ga", 0.0002, 0.333, 0.0566], ["N", 0.0, 0.5, 0.0708], ["N", 0.1667, 0.8333, 0.0708], ["N", 0.0, 0.0, 0.0708], ["N", 0.1667, 0.3333, 0.0708], ["N", 0.3333, 0.6667, 0.0708], ["N", 0.3333, 0.1667, 0.0708], ["N", 0.5, 0.5, 0.0708], ["N", 0.6667, 0.8333, 0.0708], ["N", 0.5, 0.0, 0.0708], ["N", 0.6667, 0.3333, 0.0708], ["N", 0.8333, 0.6667, 0.0708], ["N", 0.8333, 0.1667, 0.0708], ["Ga", 0.0, 0.5, 0.1136], ["Ga", 0.1667, 0.8333, 0.1136], ["Ga", 0.0, 0.0, 0.1136], ["Ga", 0.1667, 0.3333, 0.1136], ["Ga", 0.3333, 0.6667, 0.1136], ["Ga", 0.3333, 0.1667, 0.1136], ["Ga", 0.5, 0.5, 0.1136], ["Ga", 0.6667, 0.8333, 0.1136], ["Ga", 0.5, 0.0, 0.1136], ["Ga", 0.6667, 0.3333, 0.1136], ["Ga", 0.8333, 0.6667, 0.1136], ["Ga", 0.8333, 0.1667, 0.1136], ["N", 0.1667, 0.6667, 0.1275], ["N", 0.3333, 1.0, 0.1275], ["N", 0.1667, 0.1667, 0.1275], ["N", 0.3333, 0.5, 0.1275], ["N", 0.5, 0.8333, 0.1275], ["N", 0.5, 0.3333, 0.1275], ["N", 0.6667, 0.6667, 0.1275], ["N", 0.8333, 1.0, 0.1275], ["N", 0.6667, 0.1667, 0.1275], ["N", 0.8333, 0.5, 0.1275], ["N", 0.0, 0.8333, 0.1275], ["N", 1.0, 0.3333, 0.1275], ["Ga", 0.1667, 0.6667, 0.1703], ["Ga", 0.3333, 1.0, 0.1703], ["Ga", 0.1667, 0.1667, 0.1703], ["Ga", 0.3333, 0.5, 0.1703], ["Ga", 0.5, 0.8333, 0.1703], ["Ga", 0.5, 0.3333, 0.1703], ["Ga", 0.6667, 0.6667, 0.1703], ["Ga", 0.8333, 1.0, 0.1703], ["Ga", 0.6667, 0.1667, 0.1703], ["Ga", 0.8333, 0.5, 0.1703], ["Ga", 0.0, 0.8333, 0.1703], ["Ga", 1.0, 0.3333, 0.1703], ["N", 0.0, 0.5, 0.1843], ["N", 0.1667, 0.8333, 0.1843], ["N", 0.0, 0.0, 0.1843], ["N", 0.1667, 0.3333, 0.1843], ["N", 0.3333, 0.6667, 0.1843], ["N", 0.3333, 0.1667, 0.1843], ["N", 0.5, 0.5, 0.1843], ["N", 0.6667, 0.8333, 0.1843], ["N", 0.5, 0.0, 0.1843], ["N", 0.6667, 0.3333, 0.1843], ["N", 0.8333, 0.6667, 0.1843], ["N", 0.8333, 0.1667, 0.1843], ["Ga", 0.0, 0.5, 0.2271], ["Ga", 0.1667, 0.8333, 0.2271], ["Ga", 0.0, 0.0, 0.2271], ["Ga", 0.1667, 0.3333, 0.2271], ["Ga", 0.3333, 0.6667, 0.2271], ["Ga", 0.3333, 0.1667, 0.2271], ["Ga", 0.5, 0.5, 0.2271], ["Ga", 0.6667, 0.8333, 0.2271], ["Ga", 0.5, 0.0, 0.2271], ["Ga", 0.6667, 0.3333, 0.2271], ["Ga", 0.8333, 0.6667, 0.2271], ["Ga", 0.8333, 0.1667, 0.2271], ["N", 0.1667, 0.6667, 0.2411], ["N", 0.3333, 1.0, 0.2411], ["N", 0.1667, 0.1667, 0.2411], ["N", 0.3333, 0.5, 0.2411], ["N", 0.5, 0.8333, 0.2411], ["N", 0.5, 0.3333, 0.2411], ["N", 0.6667, 0.6667, 0.2411], ["N", 0.8333, 1.0, 0.2411], ["N", 0.6667, 0.1667, 0.2411], ["N", 0.8333, 0.5, 0.2411], ["N", 0.0, 0.8333, 0.2411], ["N", 1.0, 0.3333, 0.2411], ["H", 0.3333, 1.0, 0.2634], ["H", 0.1667, 0.1667, 0.2634], ["H", 0.3333, 0.5, 0.2634], ["H", 0.5, 0.8333, 0.2634], ["H", 0.6667, 0.6667, 0.2634], ["H", 0.6667, 0.1667, 0.2634], ["H", 0.8333, 0.5, 0.2634], ["H", 0.0, 0.8333, 0.2634], ["H", 1.0, 0.3333, 0.2634], ["O", 0.421, 0.2891, 0.8072], ["O", 0.026, 0.8285, 0.7504], ["O", 0.7788, 0.2691, 0.808], ["O", 0.1995, 0.511, 0.8613], ["O", 0.6154, 0.9791, 0.8355], ["O", 0.4961, 0.7051, 0.6948], ["Al", 0.8345, 0.302, 0.7286], ["O", 0.642, 0.3238, 0.9607], ["O", 0.6554, 0.4634, 0.9073], ["O", 0.8625, 0.6827, 0.6535], ["Al", 0.3722, 0.5546, 0.8807], ["O", 0.9492, 0.0612, 0.7454], ["O", 0.534, 0.2961, 0.7545], ["O", 0.5579, 0.0034, 0.658], ["Al", 0.4985, 0.6528, 0.9432], ["Al", 0.7646, 0.0145, 0.7417], ["Al", 0.309, 0.3426, 0.8254], ["O", 0.5672, 0.7319, 0.8013], ["Al", 0.6542, 0.4801, 0.9455], ["O", 0.9842, 0.6778, 0.7012], ["O", 0.3357, 0.8344, 0.9099], ["O", 0.8006, 0.1735, 0.9612], ["Al", 0.5799, 0.8046, 0.8365], ["O", 0.1465, 0.8, 0.653], ["O", 0.1301, 0.1149, 0.9141], ["Al", 0.6694, 0.0921, 0.8036], ["O", 0.9975, 0.3134, 0.7289], ["Al", 0.3608, 0.8522, 0.9472], ["O", 0.5421, 0.1413, 0.9094], ["O", 0.8927, 0.3211, 0.8617], ["O", 0.0613, 0.7481, 0.8124], ["O", 0.2131, 0.7832, 0.8592], ["Al", 0.163, 0.9968, 0.9414], ["O", 0.186, 0.9816, 0.6939], ["O", 0.0892, 0.1822, 0.6957], ["O", 0.684, 0.7561, 0.8575], ["O", 0.0671, 0.9373, 0.8551], ["Tm", 0.8179, 0.4998, 0.6793], ["O", 0.3566, 0.9776, 0.7458], ["O", 0.3801, 0.7035, 0.9594], ["O", 0.9927, 0.479, 0.9603], ["Al", 0.3893, 0.6269, 0.7863], ["Al", 0.697, 0.8403, 0.8915], ["O", 0.7306, 0.9997, 0.7819], ["O", 0.9082, 0.8792, 0.6971], ["Al", 0.9425, 0.3237, 0.9425], ["O", 0.7436, 0.8259, 0.7476], ["O", 0.7977, 0.2836, 0.69], ["Al", 0.3497, 0.5422, 0.6708], ["Tm", 0.6395, 0.5278, 0.8615], ["Al", 0.7922, 0.3746, 0.8361], ["O", 0.4204, 0.4572, 0.8555], ["O", 0.2898, 0.7964, 0.7007], ["O", 0.1421, 0.1995, 0.8275], ["O", 0.6996, 0.0043, 0.8927], ["Al", 0.1677, 0.2863, 0.9233], ["Al", 0.8868, 0.688, 0.8038], ["O", 0.2338, 0.0005, 0.8033], ["O", 0.7096, 0.8636, 0.6529], ["O", 0.7994, 0.5466, 0.8302], ["O", 0.377, 0.4411, 0.6999], ["Al", 0.0438, 0.4409, 0.8822], ["Al", 0.0209, 0.9702, 0.8905], ["Al", 0.4042, 0.3523, 0.7696], ["Al", 0.1842, 0.9004, 0.8365], ["Al", 0.8324, 0.8097, 0.9461], ["Al", 0.2447, 0.6536, 0.7258], ["O", 0.5356, 0.5218, 0.7521], ["O", 0.4985, 0.1198, 0.7044], ["Al", 0.1569, 0.7583, 0.8974], ["O", 0.3328, 0.6789, 0.6503], ["O", 0.0302, 0.996, 0.6522], ["O", 0.1044, 0.8788, 0.9095], ["O", 0.6998, 0.1466, 0.7439], ["O", 0.2039, 0.3898, 0.6516], ["Al", 0.3266, 0.9688, 0.7079], ["O", 0.1976, 0.5434, 0.695], ["O", 0.8755, 0.86, 0.808], ["O", 0.671, 0.7993, 0.9585], ["O", 0.3731, 0.6409, 0.7476], ["O", 0.016, 0.5131, 0.6549], ["Al", 0.2624, 0.6717, 0.8417], ["Al", 0.0934, 0.2212, 0.7341], ["Al", 0.5247, 0.1312, 0.7497], ["O", 0.9306, 0.0535, 0.8664], ["O", 0.5163, 0.5115, 0.9589], ["O", 0.2919, 0.1427, 0.9598], ["Al", 0.9587, 0.6428, 0.74], ["O", 0.7938, 0.2951, 0.9176], ["Al", 0.6468, 0.1678, 0.943], ["O", 0.6288, 0.4611, 0.7018], ["O", 0.115, 0.6415, 0.7495], ["O", 0.5167, 0.0886, 0.7901], ["O", 0.3438, 0.222, 0.6585], ["Al", 0.5911, 0.8714, 0.6782], ["O", 0.6505, 0.3293, 0.8602], ["O", 0.8016, 0.6424, 0.9588], ["O", 0.5387, 0.6871, 0.9059], ["O", 0.0472, 0.5805, 0.8988], ["O", 0.2974, 0.699, 0.8044], ["O", 0.0138, 0.2898, 0.9059], ["Al", 0.1777, 0.1162, 0.6757], ["Tm", 0.0256, 0.3323, 0.679], ["Al", 0.9232, 0.8933, 0.7353], ["O", 0.8135, 0.6064, 0.7684], ["Al", 0.4798, 0.3904, 0.6775], ["O", 0.9926, 0.9401, 0.961], ["Al", 0.6639, 0.4669, 0.7427], ["O", 0.8247, 0.4553, 0.7319], ["O", 0.7336, 0.9876, 0.702], ["Al", 0.735, 0.8426, 0.7854], ["Al", 0.0132, 0.8195, 0.676], ["O", 0.5126, 0.005, 0.9609], ["O", 0.6318, 0.3107, 0.6537], ["Tm", 0.4817, 0.9776, 0.8765], ["O", 0.4918, 0.5167, 0.6514], ["Al", 0.0082, 0.0301, 0.8329], ["Al", 0.1848, 0.6745, 0.6699], ["Tm", 0.2009, 0.8359, 0.775], ["Al", 0.8627, 0.1584, 0.8811], ["O", 0.2471, 0.2655, 0.7511], ["Al", 0.6235, 0.1714, 0.6766], ["O", 0.0996, 0.2971, 0.9581], ["O", 0.8939, 0.1465, 0.6528], ["Al", 0.8684, 0.9896, 0.6735], ["O", 0.3035, 0.4504, 0.9124], ["O", 0.2122, 0.8599, 0.9603], ["O", 0.4289, 0.7277, 0.8589], ["O", 0.3786, 0.0449, 0.8475], ["Al", 0.4065, 0.1243, 0.8124], ["O", 0.8469, 0.8526, 0.9087], ["Al", 0.6663, 0.3113, 0.8974], ["Al", 0.4719, 0.5859, 0.7242], ["O", 0.3406, 0.4571, 0.7956]]}, "structure_after_r2scan": {"lattice_angstrom": [[9.567, 5.524, 0.0], [-9.567, 5.524, 0.0], [0.0, 0.0, 45.743]], "sites_fractional": [["Ga", 0.0033, 0.5041, 0.6138], ["Ga", 0.1677, 0.8344, 0.6135], ["Ga", 0.008, 0.0044, 0.6117], ["Ga", 0.1753, 0.3454, 0.6132], ["Ga", 0.3357, 0.6707, 0.6104], ["Ga", 0.3411, 0.1804, 0.6167], ["Ga", 0.504, 0.508, 0.6122], ["Ga", 0.6762, 0.8374, 0.6131], ["Ga", 0.51, 0.0005, 0.6163], ["Ga", 0.666, 0.3317, 0.6129], ["Ga", 0.84, 0.6734, 0.6139], ["Ga", 0.8444, 0.1647, 0.6144], ["N", 0.1677, 0.6697, 0.5982], ["N", 0.3418, 0.008, 0.6035], ["N", 0.1748, 0.1752, 0.6003], ["N", 0.3395, 0.5071, 0.5973], ["N", 0.5077, 0.8381, 0.5997], ["N", 0.5029, 0.3382, 0.5995], ["N", 0.6733, 0.6711, 0.5992], ["N", 0.8408, 0.0013, 0.5981], ["N", 0.6742, 0.1666, 0.601], ["N", 0.834, 0.5009, 0.6003], ["N", 0.0059, 0.8377, 0.5983], ["N", 0.0032, 0.3372, 0.5997], ["Ga", 0.166, 0.6667, 0.5562], ["Ga", 0.335, 0.0017, 0.5583], ["Ga", 0.1684, 0.1683, 0.5572], ["Ga", 0.3339, 0.5005, 0.5557], ["Ga", 0.5017, 0.8347, 0.5568], ["Ga", 0.4997, 0.3336, 0.5569], ["Ga", 0.6678, 0.6674, 0.5567], ["Ga", 0.8342, 0.0002, 0.5562], ["Ga", 0.668, 0.1663, 0.5575], ["Ga", 0.8336, 0.5003, 0.5572], ["Ga", 0.0005, 0.8335, 0.5564], ["Ga", 0.0003, 0.3338, 0.5571], ["N", 0.0, 0.5, 0.5426], ["N", 0.1667, 0.8333, 0.5426], ["N", 0.0, 0.0, 0.5426], ["N", 0.1667, 0.3333, 0.5426], ["N", 0.3333, 0.6667, 0.5426], ["N", 0.3333, 0.1667, 0.5426], ["N", 0.5, 0.5, 0.5426], ["N", 0.6667, 0.8333, 0.5426], ["N", 0.5, 0.0, 0.5426], ["N", 0.6667, 0.3333, 0.5426], ["N", 0.8333, 0.6667, 0.5426], ["N", 0.8333, 0.1667, 0.5426], ["Ga", 0.0, 0.5, 0.4998], ["Ga", 0.1667, 0.8333, 0.4998], ["Ga", 0.0, 0.0, 0.4998], ["Ga", 0.1667, 0.3333, 0.4998], ["Ga", 0.3333, 0.6667, 0.4998], ["Ga", 0.3333, 0.1667, 0.4998], ["Ga", 0.5, 0.5, 0.4998], ["Ga", 0.6667, 0.8333, 0.4998], ["Ga", 0.5, 0.0, 0.4998], ["Ga", 0.6667, 0.3333, 0.4998], ["Ga", 0.8333, 0.6667, 0.4998], ["Ga", 0.8333, 0.1667, 0.4998], ["N", 0.1667, 0.6667, 0.4858], ["N", 0.3333, 1.0, 0.4858], ["N", 0.1667, 0.1667, 0.4858], ["N", 0.3333, 0.5, 0.4858], ["N", 0.5, 0.8333, 0.4858], ["N", 0.5, 0.3333, 0.4858], ["N", 0.6667, 0.6667, 0.4858], ["N", 0.8333, 1.0, 0.4858], ["N", 0.6667, 0.1667, 0.4858], ["N", 0.8333, 0.5, 0.4858], ["N", 0.0, 0.8333, 0.4858], ["N", 1.0, 0.3333, 0.4858], ["Ga", 0.1667, 0.6667, 0.443], ["Ga", 0.3333, 1.0, 0.443], ["Ga", 0.1667, 0.1667, 0.443], ["Ga", 0.3333, 0.5, 0.443], ["Ga", 0.5, 0.8333, 0.443], ["Ga", 0.5, 0.3333, 0.443], ["Ga", 0.6667, 0.6667, 0.443], ["Ga", 0.8333, 1.0, 0.443], ["Ga", 0.6667, 0.1667, 0.443], ["Ga", 0.8333, 0.5, 0.443], ["Ga", 0.0, 0.8333, 0.443], ["Ga", 1.0, 0.3333, 0.443], ["N", 0.0, 0.5, 0.4291], ["N", 0.1667, 0.8333, 0.4291], ["N", 0.0, 0.0, 0.4291], ["N", 0.1667, 0.3333, 0.4291], ["N", 0.3333, 0.6667, 0.4291], ["N", 0.3333, 0.1667, 0.4291], ["N", 0.5, 0.5, 0.4291], ["N", 0.6667, 0.8333, 0.4291], ["N", 0.5, 0.0, 0.4291], ["N", 0.6667, 0.3333, 0.4291], ["N", 0.8333, 0.6667, 0.4291], ["N", 0.8333, 0.1667, 0.4291], ["Ga", 0.0, 0.5, 0.3863], ["Ga", 0.1667, 0.8333, 0.3863], ["Ga", 0.0, 0.0, 0.3863], ["Ga", 0.1667, 0.3333, 0.3863], ["Ga", 0.3333, 0.6667, 0.3863], ["Ga", 0.3333, 0.1667, 0.3863], ["Ga", 0.5, 0.5, 0.3863], ["Ga", 0.6667, 0.8333, 0.3863], ["Ga", 0.5, 0.0, 0.3863], ["Ga", 0.6667, 0.3333, 0.3863], ["Ga", 0.8333, 0.6667, 0.3863], ["Ga", 0.8333, 0.1667, 0.3863], ["N", 0.1667, 0.6667, 0.3723], ["N", 0.3333, 1.0, 0.3723], ["N", 0.1667, 0.1667, 0.3723], ["N", 0.3333, 0.5, 0.3723], ["N", 0.5, 0.8333, 0.3723], ["N", 0.5, 0.3333, 0.3723], ["N", 0.6667, 0.6667, 0.3723], ["N", 0.8333, 1.0, 0.3723], ["N", 0.6667, 0.1667, 0.3723], ["N", 0.8333, 0.5, 0.3723], ["N", 0.0, 0.8333, 0.3723], ["N", 1.0, 0.3333, 0.3723], ["H", 0.3333, 1.0, 0.35], ["H", 0.1667, 0.1667, 0.35], ["H", 0.3333, 0.5, 0.35], ["H", 0.5, 0.8333, 0.35], ["H", 0.6667, 0.6667, 0.35], ["H", 0.6667, 0.1667, 0.35], ["H", 0.8333, 0.5, 0.35], ["H", 0.0, 0.8333, 0.35], ["H", 1.0, 0.3333, 0.35], ["Ga", 0.9947, 0.495, 0.9986], ["Ga", 0.1657, 0.8324, 0.0001], ["Ga", 0.9965, 0.9937, 0.0003], ["Ga", 0.1498, 0.323, 0.9971], ["Ga", 0.3301, 0.6648, 0.0002], ["Ga", 0.3246, 0.1609, 0.9979], ["Ga", 0.4934, 0.4955, 0.0005], ["Ga", 0.6616, 0.8283, 0.9997], ["Ga", 0.4971, 0.9997, 0.0019], ["Ga", 0.6594, 0.3294, 0.0014], ["Ga", 0.8278, 0.6592, 0.0004], ["Ga", 0.8253, 0.1638, 0.0004], ["N", 0.1636, 0.6637, 0.0132], ["N", 0.3306, 0.9994, 0.0148], ["N", 0.1586, 0.1633, 0.0135], ["N", 0.3234, 0.4931, 0.0118], ["N", 0.4982, 0.8313, 0.0142], ["N", 0.4908, 0.3289, 0.0137], ["N", 0.6618, 0.6625, 0.0144], ["N", 0.8285, 0.9959, 0.0127], ["N", 0.6609, 0.1651, 0.0152], ["N", 0.828, 0.4957, 0.0141], ["N", 0.9956, 0.8255, 0.0141], ["N", 0.9923, 0.3282, 0.0145], ["Ga", 0.166, 0.6662, 0.0563], ["Ga", 0.3331, 0.0007, 0.0568], ["Ga", 0.166, 0.167, 0.0561], ["Ga", 0.3312, 0.4983, 0.0559], ["Ga", 0.5002, 0.8333, 0.0569], ["Ga", 0.4982, 0.3322, 0.0565], ["Ga", 0.6664, 0.6663, 0.0569], ["Ga", 0.8331, 0.9998, 0.0562], ["Ga", 0.6663, 0.1667, 0.0574], ["Ga", 0.8334, 0.4997, 0.0567], ["Ga", 0.9998, 0.8321, 0.0568], ["Ga", 0.9997, 0.3329, 0.0565], ["N", 0.0, 0.5, 0.0708], ["N", 0.1667, 0.8333, 0.0708], ["N", 0.0, 0.0, 0.0708], ["N", 0.1667, 0.3333, 0.0708], ["N", 0.3333, 0.6667, 0.0708], ["N", 0.3333, 0.1667, 0.0708], ["N", 0.5, 0.5, 0.0708], ["N", 0.6667, 0.8333, 0.0708], ["N", 0.5, 0.0, 0.0708], ["N", 0.6667, 0.3333, 0.0708], ["N", 0.8333, 0.6667, 0.0708], ["N", 0.8333, 0.1667, 0.0708], ["Ga", 0.0, 0.5, 0.1136], ["Ga", 0.1667, 0.8333, 0.1136], ["Ga", 0.0, 0.0, 0.1136], ["Ga", 0.1667, 0.3333, 0.1136], ["Ga", 0.3333, 0.6667, 0.1136], ["Ga", 0.3333, 0.1667, 0.1136], ["Ga", 0.5, 0.5, 0.1136], ["Ga", 0.6667, 0.8333, 0.1136], ["Ga", 0.5, 0.0, 0.1136], ["Ga", 0.6667, 0.3333, 0.1136], ["Ga", 0.8333, 0.6667, 0.1136], ["Ga", 0.8333, 0.1667, 0.1136], ["N", 0.1667, 0.6667, 0.1275], ["N", 0.3333, 1.0, 0.1275], ["N", 0.1667, 0.1667, 0.1275], ["N", 0.3333, 0.5, 0.1275], ["N", 0.5, 0.8333, 0.1275], ["N", 0.5, 0.3333, 0.1275], ["N", 0.6667, 0.6667, 0.1275], ["N", 0.8333, 1.0, 0.1275], ["N", 0.6667, 0.1667, 0.1275], ["N", 0.8333, 0.5, 0.1275], ["N", 0.0, 0.8333, 0.1275], ["N", 1.0, 0.3333, 0.1275], ["Ga", 0.1667, 0.6667, 0.1703], ["Ga", 0.3333, 1.0, 0.1703], ["Ga", 0.1667, 0.1667, 0.1703], ["Ga", 0.3333, 0.5, 0.1703], ["Ga", 0.5, 0.8333, 0.1703], ["Ga", 0.5, 0.3333, 0.1703], ["Ga", 0.6667, 0.6667, 0.1703], ["Ga", 0.8333, 1.0, 0.1703], ["Ga", 0.6667, 0.1667, 0.1703], ["Ga", 0.8333, 0.5, 0.1703], ["Ga", 0.0, 0.8333, 0.1703], ["Ga", 1.0, 0.3333, 0.1703], ["N", 0.0, 0.5, 0.1843], ["N", 0.1667, 0.8333, 0.1843], ["N", 0.0, 0.0, 0.1843], ["N", 0.1667, 0.3333, 0.1843], ["N", 0.3333, 0.6667, 0.1843], ["N", 0.3333, 0.1667, 0.1843], ["N", 0.5, 0.5, 0.1843], ["N", 0.6667, 0.8333, 0.1843], ["N", 0.5, 0.0, 0.1843], ["N", 0.6667, 0.3333, 0.1843], ["N", 0.8333, 0.6667, 0.1843], ["N", 0.8333, 0.1667, 0.1843], ["Ga", 0.0, 0.5, 0.2271], ["Ga", 0.1667, 0.8333, 0.2271], ["Ga", 0.0, 0.0, 0.2271], ["Ga", 0.1667, 0.3333, 0.2271], ["Ga", 0.3333, 0.6667, 0.2271], ["Ga", 0.3333, 0.1667, 0.2271], ["Ga", 0.5, 0.5, 0.2271], ["Ga", 0.6667, 0.8333, 0.2271], ["Ga", 0.5, 0.0, 0.2271], ["Ga", 0.6667, 0.3333, 0.2271], ["Ga", 0.8333, 0.6667, 0.2271], ["Ga", 0.8333, 0.1667, 0.2271], ["N", 0.1667, 0.6667, 0.2411], ["N", 0.3333, 1.0, 0.2411], ["N", 0.1667, 0.1667, 0.2411], ["N", 0.3333, 0.5, 0.2411], ["N", 0.5, 0.8333, 0.2411], ["N", 0.5, 0.3333, 0.2411], ["N", 0.6667, 0.6667, 0.2411], ["N", 0.8333, 1.0, 0.2411], ["N", 0.6667, 0.1667, 0.2411], ["N", 0.8333, 0.5, 0.2411], ["N", 0.0, 0.8333, 0.2411], ["N", 1.0, 0.3333, 0.2411], ["H", 0.3333, 1.0, 0.2634], ["H", 0.1667, 0.1667, 0.2634], ["H", 0.3333, 0.5, 0.2634], ["H", 0.5, 0.8333, 0.2634], ["H", 0.6667, 0.6667, 0.2634], ["H", 0.6667, 0.1667, 0.2634], ["H", 0.8333, 0.5, 0.2634], ["H", 0.0, 0.8333, 0.2634], ["H", 1.0, 0.3333, 0.2634], ["O", 0.409, 0.291, 0.8074], ["O", 0.0147, 0.8278, 0.7505], ["O", 0.7642, 0.2669, 0.8081], ["O", 0.184, 0.5126, 0.8615], ["O", 0.5988, 0.9773, 0.8354], ["O", 0.4901, 0.707, 0.695], ["Al", 0.8264, 0.3026, 0.7292], ["O", 0.6331, 0.323, 0.9607], ["O", 0.6425, 0.4618, 0.9073], ["O", 0.857, 0.6831, 0.6534], ["Al", 0.3578, 0.5551, 0.8805], ["O", 0.9386, 0.0602, 0.7455], ["O", 0.5254, 0.2969, 0.755], ["O", 0.5527, 0.0035, 0.6579], ["Al", 0.4893, 0.6526, 0.9431], ["Al", 0.7547, 0.0151, 0.742], ["Al", 0.2942, 0.3427, 0.8249], ["O", 0.5528, 0.7313, 0.8013], ["Al", 0.6452, 0.4792, 0.9453], ["O", 0.9771, 0.678, 0.7013], ["O", 0.3208, 0.8309, 0.9099], ["O", 0.7909, 0.1724, 0.9609], ["Al", 0.5645, 0.8034, 0.8365], ["O", 0.1397, 0.7998, 0.653], ["O", 0.1177, 0.1159, 0.9141], ["Al", 0.655, 0.0901, 0.8036], ["O", 0.9895, 0.3135, 0.7292], ["Al", 0.3494, 0.8503, 0.947], ["O", 0.5286, 0.1394, 0.9095], ["O", 0.8782, 0.3203, 0.8617], ["O", 0.0488, 0.7489, 0.8128], ["O", 0.202, 0.7868, 0.8594], ["Al", 0.1518, 0.9975, 0.9411], ["O", 0.1793, 0.9816, 0.6939], ["O", 0.0813, 0.1816, 0.696], ["O", 0.6696, 0.7565, 0.8574], ["O", 0.053, 0.9383, 0.8551], ["Tm", 0.8105, 0.4991, 0.6796], ["O", 0.348, 0.9783, 0.7457], ["O", 0.3712, 0.703, 0.9594], ["O", 0.9821, 0.4778, 0.96], ["Al", 0.3755, 0.6273, 0.7864], ["Al", 0.6846, 0.8405, 0.8914], ["O", 0.7171, 0.9982, 0.782], ["O", 0.9013, 0.8799, 0.6973], ["Al", 0.9302, 0.3225, 0.9421], ["O", 0.7315, 0.8254, 0.7477], ["O", 0.7905, 0.2834, 0.6906], ["Al", 0.343, 0.5437, 0.671], ["Tm", 0.625, 0.5268, 0.8614], ["Al", 0.777, 0.3728, 0.836], ["O", 0.4058, 0.4585, 0.8552], ["O", 0.2814, 0.7965, 0.7009], ["O", 0.1275, 0.1992, 0.8269], ["O", 0.6867, 0.0044, 0.8929], ["Al", 0.1558, 0.2875, 0.9231], ["Al", 0.8746, 0.6875, 0.8038], ["O", 0.2219, 0.0022, 0.8034], ["O", 0.7046, 0.8652, 0.653], ["O", 0.785, 0.5449, 0.8299], ["O", 0.3688, 0.4444, 0.7004], ["Al", 0.0281, 0.4419, 0.8823], ["Al", 0.0083, 0.9721, 0.8904], ["Al", 0.3949, 0.354, 0.7698], ["Al", 0.1713, 0.9028, 0.8366], ["Al", 0.8231, 0.809, 0.9457], ["Al", 0.2345, 0.654, 0.726], ["O", 0.5262, 0.5222, 0.7522], ["O", 0.4909, 0.1203, 0.7041], ["Al", 0.1429, 0.7584, 0.8975], ["O", 0.3259, 0.6789, 0.6503], ["O", 0.025, 0.9966, 0.6524], ["O", 0.0929, 0.8807, 0.9094], ["O", 0.6898, 0.1469, 0.744], ["O", 0.1972, 0.3914, 0.6517], ["Al", 0.3199, 0.9694, 0.7078], ["O", 0.1898, 0.5444, 0.6951], ["O", 0.862, 0.8588, 0.808], ["O", 0.6623, 0.7982, 0.9585], ["O", 0.3639, 0.6434, 0.7477], ["O", 0.0099, 0.5134, 0.6548], ["Al", 0.2476, 0.6727, 0.8418], ["Al", 0.0841, 0.22, 0.7347], ["Al", 0.5153, 0.1322, 0.7499], ["O", 0.9184, 0.0556, 0.8665], ["O", 0.508, 0.5115, 0.9588], ["O", 0.2838, 0.1406, 0.9596], ["Al", 0.9495, 0.6431, 0.7402], ["O", 0.7805, 0.2928, 0.9173], ["Al", 0.6356, 0.166, 0.9426], ["O", 0.6196, 0.4591, 0.702], ["O", 0.1057, 0.6419, 0.7497], ["O", 0.5027, 0.0875, 0.7903], ["O", 0.3379, 0.2236, 0.6589], ["Al", 0.5862, 0.8727, 0.6783], ["O", 0.6353, 0.3272, 0.86], ["O", 0.7933, 0.6419, 0.9585], ["O", 0.5273, 0.6877, 0.9058], ["O", 0.0281, 0.5815, 0.8981], ["O", 0.2848, 0.7003, 0.8045], ["O", 0.0015, 0.2916, 0.906], ["Al", 0.1713, 0.1169, 0.6761], ["Tm", 0.0179, 0.3328, 0.6796], ["Al", 0.9111, 0.8917, 0.7356], ["O", 0.8024, 0.6053, 0.7684], ["Al", 0.4698, 0.3918, 0.6784], ["O", 0.9825, 0.9395, 0.9608], ["Al", 0.6546, 0.4672, 0.7429], ["O", 0.8167, 0.4563, 0.7319], ["O", 0.7274, 0.9893, 0.7021], ["Al", 0.7212, 0.8409, 0.7855], ["Al", 0.0064, 0.8201, 0.6762], ["O", 0.5027, 0.0031, 0.9605], ["O", 0.6314, 0.3099, 0.653], ["Tm", 0.4654, 0.9756, 0.8762], ["O", 0.4844, 0.5162, 0.6517], ["Al", 0.9939, 0.0305, 0.8328], ["Al", 0.1779, 0.675, 0.67], ["Tm", 0.1911, 0.8367, 0.7753], ["Al", 0.8492, 0.1587, 0.8812], ["O", 0.2386, 0.2642, 0.7511], ["Al", 0.6174, 0.1713, 0.6766], ["O", 0.0899, 0.2965, 0.958], ["O", 0.8892, 0.1474, 0.6527], ["Al", 0.8629, 0.991, 0.6738], ["O", 0.2903, 0.4521, 0.9123], ["O", 0.2017, 0.8584, 0.9603], ["O", 0.414, 0.7275, 0.859], ["O", 0.3646, 0.0475, 0.8478], ["Al", 0.394, 0.1259, 0.8127], ["O", 0.8349, 0.8529, 0.9085], ["Al", 0.6516, 0.3089, 0.8972], ["Al", 0.4645, 0.5896, 0.7246], ["O", 0.327, 0.4573, 0.7952]]}, "definitions": "The barrier for holes is the channel's valence edge less the insulator's, and that for electrons is the insulator's conduction edge less the channel's. By our own rule, the glass's valence edge passes over one filled level for every 20 anions, which in oxides usually puts it 0.2 to 0.7 eV under the highest, and with nitrogen can put it further. Its conduction edge passes over up to as many empty levels that are spread over fewer than ten atoms.", "run_times": ["r²SCAN and HSE06 on the channel's crystal in our DFT code (4 atoms): 11 s on 16 vCPUs (Intel Xeon).", "melt, quench and vibrations of the glass with PET-MAD, 6 runs (120 atoms): 2,430 to 3,063 s each on 4 vCPUs (AMD EPYC).", "r²SCAN relaxation of the glass in our DFT code, 6 runs (120 atoms): 122 to 1,299 s each on 16 vCPUs (AMD EPYC, Intel Xeon).", "levels of the glass in our DFT code, once with HSE06 and twice with dielectric-dependent PBE0, 6 runs (120 atoms): 154 to 300 s each on 16 vCPUs (AMD EPYC, Intel Xeon).", "melt and quench of the insulator on the channel with PET-MAD, 10 runs (302 atoms): 809 to 3,175 s each on 16 vCPUs (AMD EPYC, Intel Xeon).", "r²SCAN relaxation of the stack in our DFT code, 10 runs (392 atoms): 352 to 1,225 s each on 16 vCPUs (AMD EPYC, Intel Xeon)."]}